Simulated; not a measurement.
{"material": "amorphous SiO₂/largely crystalline HfO₂ with an oxide layer of 50% Be and 50% Ho, at 10.9×10¹⁴ cations/cm²", "family": "thinner and thicker dipole layers between amorphous silica and largely crystalline hafnia", "design": {"dopant": "Ho", "codopant": "Be", "share": 50, "cations": 12}, "added_cations_1e14_per_cm2": {"Be": 5.44, "Ho": 5.44}, "method": "Learned potentials made this structure. NEP89 quenched the two films, and PET-MAD relaxed them, and then, with every mass set to 25 u, melted the middle of the stack at 5000 K, held it at 3200 K for 4.5 ps, cooled it to 1400 K in 9 ps and then to 100 K, and relaxed it. r²SCAN in our DFT code at 500 eV (PAW, Γ point, dipole correction) then relaxed it for up to 12 steps, towards 0.12 eV/Å. Atoms tagged 0 stayed where the potentials put them, and those tagged 2 moved as one body. The undoped stacks' and crystalline oxides' values were calculated beforehand in our DFT code, with the same PAW files. A threshold shift is the vacuum step of a blank, which is the same stack with a layer of HfO₂, less this stack's. The learned potential is poor for open 4f shells, so it melted Y in place of Ho, and only the DFT relaxation tells the two apart. There Ho is trivalent, with its 4f electrons held in the core, so their levels are left out of the gap. The blank's layer has as many cations as this one. What HSE06 adds to the blank is taken from a blank with eight. No cell was tested for whether bonds still join the silica to the hafnia.", "check_against_measurements": "At this dose the method failed its check. With La, Al and Y, mean shifts from the blank were 0.37 V off, where predicting no shift gives 0.29, though the three came out in the measured order. From the stack with no layer, which wasn't the check's zero, they were 0.20 V off. The measured values were interpolated or scaled from other doses, and the other elements and quantities are unchecked at this one. No measured shift was compared for Be. No measured shift was compared for Ho.", "limits": "There is no silicon channel, gate metal or fixed charge, and the layer was put at the interface by hand. The potentials have no explicit long-range electrostatics. PET-MAD's energies favour large dipoles more than r²SCAN's do, so it probably exaggerates differences between layers. The slab's free faces can set its gap. The melt's height is fixed by an assumed volume for each oxide, which the added thickness mostly repeats.", "note": "This is one small glass. Its step scatters from glass to glass by 0.6 to 1.2 V, depending on the layer, so only the mean of many is a prediction. A state's shares are as our DFT code divides it among the atoms, and another division would give other shares.", "caution": "Some of these results are doubtful; see the notes after them.", "zero_of_the_shifts": "The blank only adds HfO₂ to HfO₂, which should shift nothing, yet its vacuum step lies 0.41 ± 0.05 V from that of the stack with no layer, for an unknown cause. So the zero of these shifts is unsure by about that much, and those from the blank were mostly more negative than the measured ones. This layer's mean shift is negative from the blank and positive from the stack with no layer, so the calculation doesn't show which way it moves a threshold.", "threshold_shift_of_all_cells_V": {"mean": -0.375, "standard_error": 0.075, "cells": 128, "mean_from_the_stack_with_no_layer": 0.035}, "r2SCAN": {"vacuum_step_hafnia_less_silica_eV": 0.469, "slab_gap_eV": 3.782, "highest_filled_state_shares": {"O": 0.95, "Si": 0.0, "Hf": 0.05, "Be": 0.0, "Ho": 0.0}, "lowest_empty_state_shares": {"O": 0.69, "Si": 0.19, "Hf": 0.04, "Be": 0.02, "Ho": 0.07}, "threshold_shift_V": -2.556, "largest_force_left_eV_per_angstrom": 0.144, "dopants": {"Be": {"effective_coordination_number": 3.41, "oxygen_bond_angstrom": 1.608, "share_of_its_oxygens_on_Si": 0.22, "share_of_its_oxygens_on_Hf": 0.83}, "Ho": {"effective_coordination_number": 4.92, "oxygen_bond_angstrom": 2.22, "share_of_its_oxygens_on_Si": 0.35, "share_of_its_oxygens_on_Hf": 0.73}}, "Si_O_Si_bridges": 42, "oxygens_on_one_Si": 12, "O_O_bonds": 0}, "structure_from_the_learned_potentials": {"cell_angstrom": [10.5, 10.5, 29.0], "elements": "O O Si O Si O O O O O Si Si O O O O O O O Si O O Si O O O O O Si O O O O Si O Si O Si O O Si O O O Si O O O Si O Si Si Si Si Si O O O O O O O O O Si Si Si Si O Si O Si O O O Hf O O O O O O O Hf Hf O O O O O Hf Hf O O O O O O Hf Hf O O Hf O Hf O O Hf Hf O Hf Hf O O Hf O Hf O O Hf O O O O O O Hf O Hf O O Hf O O O Hf O Hf Hf O O Hf Hf O O Be O O Ho O Be O O O O Be Ho O Be O O O Ho O Ho Ho Be Ho Be O O", "tags": "111011001000011111000100110010101011101010011011010000000011000001111111212212121112222111212211112111111221122112221222212122221122111211222112111111111111111111111111111", "positions_angstrom": [[9.724, 2.134, 13.063], [10.311, 4.649, 9.401], [1.236, 0.744, 9.046], [2.556, 7.418, 8.509], [3.961, 5.254, 13.386], [9.042, 9.177, 14.687], [2.048, 0.667, 7.682], [3.734, 3.728, 5.749], [1.192, 9.653, 9.66], [0.396, 8.59, 7.465], [4.088, 7.032, 8.159], [5.14, 9.681, 6.63], [4.251, 5.845, 7.072], [10.284, 8.108, 17.094], [2.117, 1.298, 12.841], [8.487, 1.827, 10.769], [0.117, 7.32, 9.681], [1.065, 5.92, 11.502], [7.866, 5.01, 7.36], [4.957, 4.532, 6.433], [5.914, 10.472, 7.832], [8.247, 10.453, 9.048], [1.022, 4.642, 8.323], [4.654, 8.32, 7.369], [6.571, 6.402, 11.317], [6.502, 8.775, 9.967], [7.579, 8.41, 7.66], [7.849, 2.363, 8.099], [9.071, 1.022, 12.084], [9.134, 9.117, 5.588], [2.597, 5.921, 14.057], [1.551, 3.405, 7.411], [7.146, 4.305, 9.736], [1.189, 8.236, 8.813], [6.564, 8.716, 13.494], [10.266, 5.922, 10.45], [4.668, 0.206, 13.066], [7.139, 3.821, 8.179], [3.656, 5.372, 11.75], [9.204, 5.132, 5.217], [2.306, 4.9, 11.006], [6.347, 9.361, 5.555], [3.873, 10.435, 5.957], [2.296, 4.945, 9.364], [5.016, 9.136, 13.026], [7.524, 7.031, 5.474], [4.723, 8.306, 11.676], [10.3, 1.44, 8.842], [2.306, 0.413, 6.099], [2.091, 1.396, 10.188], [7.704, 5.474, 5.811], [7.001, 9.549, 8.655], [0.225, 5.644, 5.604], [2.143, 3.384, 5.869], [7.676, 8.526, 6.035], [5.615, 3.677, 7.65], [6.231, 4.824, 5.405], [2.024, 1.841, 5.365], [4.861, 6.744, 9.508], [3.1, 0.7, 15.699], [0.423, 7.21, 5.148], [0.58, 5.734, 7.198], [1.295, 9.807, 5.433], [1.266, 4.502, 5.04], [0.193, 8.676, 5.873], [5.692, 7.542, 10.635], [7.398, 5.02, 11.169], [8.709, 1.472, 9.188], [8.927, 5.65, 11.263], [7.631, 9.79, 14.189], [4.164, 2.421, 11.383], [2.617, 2.116, 11.539], [9.232, 6.987, 22.125], [4.267, 2.905, 19.403], [7.483, 9.739, 23.899], [5.736, 8.45, 23.519], [4.088, 0.242, 20.306], [2.237, 4.467, 21.936], [2.013, 3.08, 17.311], [3.987, 2.057, 23.958], [7.455, 5.877, 20.304], [8.203, 8.952, 18.679], [7.433, 7.254, 16.44], [9.239, 3.208, 23.524], [0.484, 0.623, 22.425], [5.741, 4.458, 21.939], [0.488, 2.057, 23.952], [0.549, 0.675, 20.402], [3.963, 3.761, 14.01], [0.586, 5.725, 16.351], [9.234, 8.451, 23.518], [1.854, 9.856, 19.733], [3.98, 9.741, 23.893], [7.484, 7.299, 23.946], [3.983, 8.629, 14.187], [1.262, 8.782, 14.785], [5.467, 0.761, 18.206], [0.499, 5.681, 20.228], [7.484, 5.868, 22.419], [7.439, 7.123, 18.532], [7.413, 0.557, 20.347], [4.116, 5.565, 20.296], [5.914, 9.973, 19.767], [2.688, 0.728, 18.442], [1.547, 1.235, 16.888], [3.982, 7.301, 23.945], [3.985, 4.496, 23.891], [4.081, 6.699, 18.619], [1.312, 7.321, 13.41], [0.48, 9.742, 23.89], [3.983, 5.87, 22.419], [0.757, 6.88, 18.521], [0.136, 3.233, 15.139], [7.489, 2.055, 23.96], [3.985, 0.623, 22.431], [0.486, 4.498, 23.887], [6.63, 1.301, 16.617], [5.738, 9.709, 21.941], [2.235, 6.989, 22.121], [5.739, 3.205, 23.526], [2.238, 1.737, 22.137], [0.258, 8.56, 19.512], [5.734, 6.983, 22.129], [10.431, 3.19, 19.308], [2.232, 9.713, 21.935], [9.237, 4.462, 21.936], [2.238, 3.209, 23.522], [5.738, 1.734, 22.144], [9.354, 6.959, 15.761], [5.292, 6.012, 13.815], [9.235, 1.738, 22.14], [7.486, 0.62, 22.432], [5.6, 8.121, 18.976], [8.798, 4.99, 15.675], [1.729, 8.854, 12.2], [2.234, 8.453, 23.515], [6.627, 2.537, 15.015], [5.787, 4.212, 19.821], [0.484, 5.872, 22.414], [7.489, 4.495, 23.894], [9.229, 9.712, 21.939], [9.163, 4.628, 19.832], [2.586, 10.295, 14.096], [0.485, 7.302, 23.941], [6.745, 10.191, 15.478], [0.814, 9.642, 11.324], [10.05, 10.358, 11.656], [2.611, 8.075, 18.853], [9.197, 1.335, 19.292], [0.153, 0.099, 17.891], [9.834, 9.152, 18.261], [7.12, 3.98, 12.392], [10.022, 6.808, 13.864], [8.341, 1.574, 17.255], [0.588, 0.633, 14.935], [10.247, 4.481, 15.917], [5.502, 7.369, 15.386], [1.767, 3.508, 11.569], [10.496, 9.693, 14.975], [2.357, 5.513, 18.301], [9.216, 6.057, 18.344], [7.606, 3.314, 19.563], [8.37, 3.553, 14.22], [5.858, 5.529, 18.299], [2.579, 4.825, 16.153], [5.39, 2.365, 13.086], [0.269, 2.002, 14.228], [2.104, 3.804, 19.645], [4.094, 1.331, 19.012], [4.006, 6.507, 16.589], [7.8, 0.463, 13.026]]}, "structure_after_r2SCAN": {"cell_angstrom": [10.5, 10.5, 29.0], "elements": "O O Si O Si O O O O O Si Si O O O O O O O Si O O Si O O O O O Si O O O O Si O Si O Si O O Si O O O Si O O O Si O Si Si Si Si Si O O O O O O O O O Si Si Si Si O Si O Si O O O Hf O O O O O O O Hf Hf O O O O O Hf Hf O O O O O O Hf Hf O O Hf O Hf O O Hf Hf O Hf Hf O O Hf O Hf O O Hf O O O O O O Hf O Hf O O Hf O O O Hf O Hf Hf O O Hf Hf O O Be O O Ho O Be O O O O Be Ho O Be O O O Ho O Ho Ho Be Ho Be O O", "tags": "111011001000011111000100110010101011101010011011010000000011000001111111212212121112222111212211112111111221122112221222212122221122111211222112111111111111111111111111111", "positions_angstrom": [[9.757, 2.266, 13.176], [10.302, 4.63, 9.384], [1.219, 0.759, 9.03], [2.556, 7.418, 8.509], [4.0, 5.288, 13.314], [9.195, 9.282, 14.628], [2.048, 0.667, 7.682], [3.734, 3.728, 5.749], [1.189, 9.676, 9.626], [0.396, 8.59, 7.465], [4.088, 7.032, 8.159], [5.14, 9.681, 6.63], [4.251, 5.845, 7.072], [10.471, 8.704, 16.792], [2.27, 1.142, 12.665], [8.597, 1.944, 10.765], [0.121, 7.302, 9.644], [1.048, 5.859, 11.49], [7.866, 5.01, 7.36], [4.957, 4.532, 6.433], [5.914, 10.472, 7.832], [8.206, 10.483, 9.111], [1.022, 4.642, 8.323], [4.654, 8.32, 7.369], [6.564, 6.418, 11.315], [6.506, 8.772, 9.957], [7.579, 8.41, 7.66], [7.849, 2.363, 8.099], [9.184, 1.167, 12.106], [9.134, 9.117, 5.588], [2.668, 5.991, 13.999], [1.551, 3.405, 7.411], [7.139, 4.328, 9.727], [1.189, 8.236, 8.813], [6.694, 8.833, 13.496], [10.285, 5.916, 10.426], [4.874, 0.356, 13.0], [7.139, 3.821, 8.179], [3.675, 5.444, 11.686], [9.204, 5.132, 5.217], [2.321, 4.894, 11.006], [6.347, 9.361, 5.555], [3.873, 10.435, 5.957], [2.291, 4.935, 9.358], [5.158, 9.291, 13.015], [7.524, 7.031, 5.474], [4.794, 8.375, 11.728], [10.28, 1.42, 8.756], [2.306, 0.413, 6.099], [2.088, 1.501, 10.089], [7.704, 5.474, 5.811], [7.001, 9.549, 8.655], [0.225, 5.644, 5.604], [2.143, 3.384, 5.869], [7.676, 8.526, 6.035], [5.615, 3.677, 7.65], [6.231, 4.824, 5.405], [2.024, 1.841, 5.365], [4.852, 6.782, 9.517], [3.189, 1.043, 15.647], [0.423, 7.21, 5.148], [0.58, 5.734, 7.198], [1.295, 9.807, 5.433], [1.266, 4.502, 5.04], [0.193, 8.676, 5.873], [5.686, 7.568, 10.655], [7.422, 5.06, 11.148], [8.719, 1.493, 9.201], [8.928, 5.708, 11.213], [7.796, 9.907, 14.165], [4.244, 2.45, 11.234], [2.714, 2.107, 11.457], [9.4, 7.608, 21.999], [4.408, 3.454, 19.304], [7.65, 10.361, 23.772], [5.903, 9.072, 23.392], [4.225, 0.823, 20.197], [2.405, 5.088, 21.809], [2.234, 3.584, 17.295], [4.154, 2.678, 23.831], [7.649, 6.519, 20.152], [8.338, 9.508, 18.441], [7.547, 7.56, 16.335], [9.407, 3.829, 23.397], [0.652, 1.244, 22.298], [5.908, 5.08, 21.812], [0.656, 2.678, 23.826], [0.705, 1.285, 20.254], [4.03, 3.767, 13.813], [0.705, 5.967, 16.214], [9.401, 9.073, 23.391], [2.035, 10.453, 19.677], [4.148, 10.362, 23.766], [7.652, 7.92, 23.819], [4.159, 8.832, 14.218], [1.448, 8.843, 14.694], [5.536, 1.253, 18.1], [0.623, 6.328, 20.108], [7.652, 6.489, 22.292], [7.551, 7.69, 18.408], [7.571, 1.142, 20.196], [4.273, 6.129, 20.179], [6.059, 10.542, 19.685], [2.782, 1.272, 18.343], [1.624, 1.766, 16.764], [4.149, 7.922, 23.818], [4.152, 5.117, 23.764], [4.22, 7.277, 18.537], [1.299, 7.36, 13.383], [0.648, 10.363, 23.763], [4.151, 6.491, 22.292], [0.92, 7.509, 18.453], [0.258, 3.226, 15.373], [7.656, 2.676, 23.833], [4.153, 1.244, 22.304], [0.654, 5.119, 23.76], [6.706, 1.577, 16.491], [5.906, 10.331, 21.814], [2.403, 7.61, 21.994], [5.907, 3.826, 23.399], [2.405, 2.358, 22.01], [0.388, 9.197, 19.308], [5.902, 7.604, 22.002], [10.575, 3.809, 19.163], [2.4, 10.334, 21.808], [9.404, 5.083, 21.809], [2.405, 3.83, 23.395], [5.905, 2.355, 22.017], [9.453, 7.149, 15.767], [5.322, 6.036, 13.81], [9.403, 2.359, 22.013], [7.654, 1.241, 22.305], [5.748, 8.68, 18.891], [8.926, 5.132, 15.71], [1.648, 8.651, 11.983], [2.401, 9.074, 23.388], [6.604, 2.77, 14.9], [5.923, 4.759, 19.713], [0.651, 6.493, 22.287], [7.657, 5.117, 23.767], [9.396, 10.334, 21.812], [9.322, 5.244, 19.7], [2.696, 10.438, 14.181], [0.653, 7.923, 23.814], [6.951, 10.435, 15.432], [0.846, 9.678, 11.292], [10.205, 10.566, 11.631], [2.761, 8.659, 18.783], [9.328, 1.957, 19.147], [0.155, 0.73, 17.724], [9.943, 9.762, 18.056], [7.203, 4.033, 12.384], [9.998, 6.874, 13.844], [8.349, 2.142, 17.12], [0.71, 0.681, 14.984], [10.387, 4.636, 15.947], [5.657, 7.481, 15.261], [1.857, 3.493, 11.61], [10.656, 9.65, 15.316], [2.473, 6.092, 18.248], [9.402, 6.671, 18.131], [7.772, 3.932, 19.489], [8.392, 3.714, 14.285], [5.98, 6.07, 18.185], [2.734, 5.311, 16.19], [5.504, 2.469, 12.934], [0.203, 2.024, 14.398], [2.253, 4.358, 19.548], [4.203, 1.871, 18.894], [4.091, 7.015, 16.532], [7.908, 0.548, 12.963]]}, "notes_on_the_results": {"known_limit": "Where our DFT code holds a lanthanide's 4f shell in the core, it uses pslibrary's PAW files with an added f projector. That projector was set by agreement with VASP, so a repeat in VASP isn't wholly independent. "}, "run_times": ["melt and quench of 2 cells with the learned potential PET-MAD, 64 runs (171 atoms): 2,297 to 5,352 s each on 4 vCPUs (AMD EPYC, Intel Xeon).", "r²SCAN relaxation in our DFT code, 128 runs (171 atoms): 134 to 730 s each on 16 vCPUs (AMD EPYC, Intel Xeon).", "HSE06 single point in our DFT code, 4 runs (171 atoms): 404 to 484 s each on 16 vCPUs (AMD EPYC)."]}